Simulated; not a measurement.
{"formula": "K2Hg2NiBr8", "space_group": "C2/m", "property": "altermagnetism and spin splitting", "method": {"name": "r²SCAN+U+rVV10 (U = 2.4 eV on Ni)", "program": "dft", "known_error": "Its classing of a given order agreed with a second analysis for all 137 antiferromagnets in our tests, so it is as sure as the calculated order and structure."}, "notes": ["In the calculated order, spins are opposed in half of the Ni–Ni pairs at 6.90 Å and in all at 7.19 Å. The real crystal's pattern can be another.", "The values leave out spin–orbit coupling.", "The remaining notes are on the crystal's structure and ground state.", "In our tests on five chlorides and bromides, the gap in r²SCAN with a U was up to 1.5 eV too narrow.", "r²SCAN+U+rVV10 can choose the wrong magnetic order, or give one to a crystal that really has none."], "structure": {"cell": {"a": 11.777, "b": 7.189, "c": 9.438, "beta": 105.88}, "sites": [["K", "4i", 0.4051, 0, 0.1721], ["Hg", "4i", 0.1395, 0, 0.3871], ["Ni", "2a", 0, 0, 0], ["Br", "4i", 0.0792, 0, 0.7199], ["Br", "4i", 0.3543, 0, 0.5067], ["Br", "8j", 0.1429, 0.2424, 0.1253]], "relaxed_in": "r²SCAN+U+rVV10 (U = 2.4 eV on Ni)", "starting_structure": "a calculated one, made by putting other elements into a structure from the Materials Project or the Crystallography Open Database and relaxing it with the learned potential PET-OMat"}, "values": {"is_altermagnet": false, "largest_spin_moment_within_a_sphere_μB": 1.64}, "ground_state": {"method": "r²SCAN+U+rVV10", "program": "dft", "energy_above_hull_meV_per_atom": 41, "magnetic_order": "antiferromagnetic"}, "notes_on_the_results": {"notes": ["It isn't an altermagnet, since a translation takes one spin's atoms to the other's, which makes the two spins' bands the same at every k-point. None of the orders that were searched is one."]}}